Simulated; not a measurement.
{"formula": "SrPbO3", "space_group": "Pnma", "property": "the band gap in LAK, TASK, mTASK or HLE17, semilocal stand-ins for a hybrid", "method": {"name": "a meta-GGA made for gaps, starting from the crystal as relaxed in r²SCAN", "program": "VASP 6.6.1", "settings": {"functional": "TASK"}, "run_in": "TASK", "in_general": "Each meta-GGA is self-consistent on the ground state's structure and magnetic order, without spin–orbit coupling. Against measured gaps, our mean signed errors for s–p semiconductors and for insulators over 4.5 eV were: TASK +0.1 and −0.5 eV, mTASK +0.4 and +0.5, LAK −0.2 and −2.4, HLE17 −0.3 and −1.7, and r²SCAN −0.6 and −2.5. All were low for oxides with empty d shells, and TASK averaged −0.7 in oxides and fluorides. VASP gives the levels, and our own scripts find the band edges. Any check in GPAW calls Libxc through a wrapper of our own for LAK and HLE17, and makes some of its PAW files afresh.", "caveats": ["With Tl, Pb or Bi, TASK's gaps lay 0.9 eV over the measured ones on average in our 15 tests, partly for want of spin–orbit coupling."]}, "notes": ["With Tl, Pb or Bi, TASK's gaps lay 0.9 eV over the measured ones on average in our 15 tests, partly for want of spin–orbit coupling."], "values": {"band_gap_in_TASK_in_eV": 1.19, "excess_of_the_least_direct_gap_over_the_band_gap_in_TASK_in_eV": 0}, "structure": {"cell": {"a": 6.013, "b": 8.355, "c": 5.876}, "sites": [["Sr", "4c", 0.0491, 0.25, 0.4875], ["Pb", "4a", 0, 0, 0], ["O", "4c", 0.4639, 0.25, 0.597], ["O", "8d", 0.2045, 0.5511, 0.7016]], "relaxed_in": "r²SCAN", "starting_structure": "a measured one from the Crystallography Open Database"}, "notes_on_the_results": {"notes": ["Band gap in TASK, by VASP, on the structure that r²SCAN gave: 1.19 eV, direct, at Γ.", "Band gap in r²SCAN itself, by our DFT code in the ground state: 1.00 eV, direct, at Γ."]}, "run_times": {"this_calculation": ["VASP, TASK ground state and band-edge search (20 atoms, 36 k-points): 10 min on 16 vCPUs (AMD EPYC)."]}}